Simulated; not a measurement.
{"title": "Selective deposition: Ru(tmm)(CO)₃ [tricarbonyl(trimethylenemethane)ruthenium] on a layer of the inhibitor SiMe₃(NMe₂) [(dimethylamino)trimethylsilane] on bare Pt(111)", "layer": {"each_molecule_binds_by": "SiMe₃(NMe₂) → SiC₅H₁₄N* + ½ H₂", "molecules_in_the_full_cell": 3, "molecules_per_nm2": 1.8, "note": "The layer is taken as given here, whether or not it would form and last at a process's temperature."}, "notation": "A star marks what is bound to the surface, and an inhibitor's group is written as its formula in square brackets.", "series": [{"series": "Selective deposition: Ru(tmm)(CO)₃ [tricarbonyl(trimethylenemethane)ruthenium] on a layer of SiMe₃(NMe₂) [(dimethylamino)trimethylsilane] on each surface", "what_changes": "the surface"}, {"series": "Selective deposition: each precursor on a layer of SiMe₃(NMe₂) [(dimethylamino)trimethylsilane] on bare Pt(111)", "what_changes": "the precursor"}, {"series": "Selective deposition: Ru(tmm)(CO)₃ [tricarbonyl(trimethylenemethane)ruthenium] on a layer of each inhibitor on bare Pt(111)", "what_changes": "the inhibitor"}], "method": {"slab": "The slab was cut from the bulk crystal, with 4 atomic layers. The lowest 2 are held at the bulk's places. Its pattern was then repeated in a wider cell. Learned potentials proposed the layer's packing. For this record DFT relaxed all but the 50 held atoms of the slab's 163 (Pt₁₀₀Si₃C₁₅H₄₂N₃), in a periodic cell of 13.88 by 13.88 Å at 120° (1.67 nm²) that is 30 Å high. Those atoms and that height are the full layer's.", "dft": "Plane-wave PAW DFT, with a cutoff of 570 eV (around which the plane waves fade out), a 2×2 mesh of k-points shifted from Γ by 0.5 and 0.5 of a step, Gaussian smearing of 0.2 eV and a dipole correction. Each gas is one molecule in a box, at the same cutoff. Structures were converged on r²SCAN+rVV10's own forces, to 0.05 eV/Å, or at worst 0.1, unless a doubt says otherwise, by our optimiser, in which a learned potential only chooses the next point. Each energy is then a single point with a search for lower electronic states, magnetic ones included. The values in optB88-vdW and rev-vdW-DF2 are such single points on r²SCAN+rVV10's structures, and not those methods' own minima or saddles.", "search": "The structures were proposed by the potential PET-MAD (PET-MAD-S 1.6, learned from r²SCAN without spin), with D3(BJ) added. For binding, the whole precursor was dropped on the layer from up to 32 starts, and the lowest were briefly annealed with the layer. A reaction's own start counts as bound too, unless the potential's way in to it has a hump that would hinder it. A lower start behind such a hump is noted, or listed as a reaction if it binds by over 1.8 eV. Each search's energies count from the lowest, in DFT, of a few forms of the layer alone, among them any lower one that it had itself made. These reactions were searched, unless a note says otherwise: the sort that is fastest on the clean face and up to two others, at the roomiest places that the layer leaves, and the likeliest of a few sorts of attack on the inhibitor. For each, the precursor was lowered into the layer from up to 32 starts, held with its bonds half made, and annealed. The lowest structures were climbed to saddles, or scanned along those bonds. Where the top was low, the precursor was also drawn back out by stages, to look for a higher point on its way in. DFT then converged the best path's top and its products, but didn't follow the path between them. A saddle has a negative curvature in DFT along the reacting bonds, and may have soft unstable motions besides. Where none was reached, the top is a structure that springs held, without the springs' energy, which can lie above or below the true saddle. Where the way in has a top too, the values are for the one whose free energy at 500 K is estimated to be higher, and each rate takes whichever is higher by its own method and temperature. A second learned potential also annealed some of the best structures, and its structure is used where DFT found that clearly lower. A lower pose or path, or another reaction altogether, may exist.", "states": "All of these are r²SCAN+rVV10's, unless a key names another method. An atom's number is its place in the cell, and a bonded neighbour is any atom within about 1.3 times the sum of the covalent radii, which at a saddle can be a mere contact. Energies count from the surface before the step, with any arriving gas far away. The dipole is the whole cell's, and is positive where its positive end is on top. The room above a site is the mean distance to the inhibitors' nearest heavy atom from points 1.5, 3 and 4.5 Å above it, each counted up to 6 Å. Positions are those of the precursor and the atoms that hold it, with the vacuum along +z.", "rates": "Rates are by transition-state theory, from each named method's energies on r²SCAN+rVV10's structures, with a value for each temperature. The spread is the range of the methods' logarithms. rev-vdW-DF2 and optB88-vdW are close kin, so their agreement shows little. Gases are ideal, with their translation, rigid rotation, symmetry number and spin. Estimated vibrations come from a rule of ours, which turns a gas's rigid motions into soft vibrations and is fitted to calculated ones, so their prefactors are only typical ones. On 919 calculated states, most of them outside that fit, it misses the free energy's thermal part by 12% on average (about 13-fold in a rate at 280 °C), and by far more with bulky ligands, so it's shifted to match a like calculated state where there is one. For a bulky precursor that is bonded or reacting on an insulator's layer, that shift instead comes from fits of ours to how tightly its structure is held, made on about 4,000 calculated states. With each face left out in turn, they miss those states' thermal part by 5% on average (about threefold in a rate at 250 °C). They're less sure in the most crowded states, and at a top that is no saddle. On a conductor's layer the same fits are used, and are less sure, since they were made on insulators. They're corrected there by half of their mean miss on the clean face, for that precursor or else for others. Every site is taken to cover 0.2 nm², to match the calculated one, to ignore its neighbours and to trap each molecule that strikes it while it's empty. Desorption follows from that by detailed balance. “At once” marks a constant over kT/h, about 10¹³ s⁻¹, where this theory fails and no spread is given. A reaction's rate is how fast an unreacted site is converted for good, if that were its only reaction. A product can fall back until its by-product leaves, or until a further step uses it up, which is assumed to take a second. Only the time that a site spends unreacted is counted, so a rate can exceed that step's. An H atom that splits off an arriving molecule on a metal is assumed not to return. The rate includes the wait for a molecule, so it can't exceed the collisions, and methods that all reach that limit may still differ on the barrier. Tunnelling, other conformers and a weakly bound molecule's free gliding are left out, so the spread isn't the whole error. These are single steps on an ideal face, and not rates of growth. An unbonded top on the way in has a loose molecule's estimate, plus 0.14 eV at 500 K, which is the mean excess of six such tops' own vibrations on oxides."}, "known_errors": ["This method's transition states missed our check against measurements: r²SCAN+rVV10 put 18 of 19, mostly of small molecules on silicon and metals, lower against the gas than experiments do, and was off by 0.38 eV on average (76% of their mean size, or 3.7 decades in a rate at 250 °C), and rev-vdW-DF2 by 0.30 eV (59%). A second check judged r²SCAN+rVV10's mean errors by pass marks that we fixed beforehand. Its measurements are mostly of small molecules, and its desorptions mostly of weakly bound ones, near 200 K. The 55 free-energy barriers to desorption from metals were 22% off, mostly too high, which passes, but is no better than guessing one value for all (rev-vdW-DF2 was 30% off, mostly too low, and misses). Without Au and Ag r²SCAN+rVV10's error is 32%, which would miss. The 31 on bare oxides and graphite were 18% off, which passes (rev-vdW-DF2 was 29% off, and misses). The 20 prefactors of desorption were 1.5 decades off, mostly too high, which only just passes, but is no better than guessing one value for all. The 16 free-energy barriers to a first reaction on metals were 26% off, mostly too low, which misses (rev-vdW-DF2 was 26% off, mostly too low, and misses). The 14 free-energy barriers to a layer's decomposition on metals were 51% off, mostly too high, which misses, and is no better than guessing one value for all (rev-vdW-DF2 was 50% off, and misses). The worst was four times too high, in a perfect layer that left its fragments no free site, and 3 more layers gave no value. The 10 chances that a precursor reacts at a collision were 4.2 decades off, too high in 8, which misses, and is no better than guessing one value for all (rev-vdW-DF2 was 4.0 decades off, too high in 8, and misses). About half of those references are our estimates from the dose that saturates a face, whereas the calculation is for its best site. The 12 chances that H₂ or CH₄ reacts at a collision with a metal were 1.6 decades off, too high in 12, which passes (rev-vdW-DF2 was 1.0 decades off, too high in 10, and passes). The 43 full layers' densities were 27% off, which misses. On metals the outcome was right for 42 of 43 molecules that react on heating, and 18 of 27 that leave whole, which misses. Another 5 of its slowest cases hadn't ended. No rate was checked for a precursor of Mo, Ru or Hf, on a native oxide, or for any precursor on a layer.", "The layer is one packing in a small periodic cell, on an ideal slab, and a missing molecule repeats in every cell. A real layer has a range of gaps, and boundaries and dirt, and can spread aside to make room. A co-reactant can also change it, as by hydrolysing a silane's remaining ligands. So these numbers don't say whether a real film grows. No barrier in a layer has been checked against a measurement.", "Forty cases on layers were searched again, from another seed and with twice the effort. In r²SCAN+rVV10, 76 bound states moved by 0.06 eV on average (5% of the binding), and three were lower by 0.2 to 0.9 eV. 126 reactions' tops moved by 0.15 eV (13% of their mean distance from the gas's level): 12 were lower by 0.2 to 1.3 eV, and 14 higher by 0.2 to 1.0. So the fastest rate at 250 °C moved over a hundredfold on 17 of 75 faces. Both searches share their potentials and their rules for sites, and can miss the same path.", "Outside the rates, energies are electronic ones, extrapolated to no smearing, with no zero-point, thermal or entropy terms and no spin–orbit coupling. They hold for this slab and coverage, and the slab's size wasn't varied for this case.", "These are calculated steps on ideal slabs, and no forecast of whether or where a film grows, even where the methods agree. A rule that we built on such steps called 22 of 50 published cases of selective deposition rightly (44%), where always saying “no selectivity” gets 25."], "on_the_full_layer": {"the_layer_alone": {"room_above_the_roomiest_site_Å": 2.9, "work_function_eV": 3.6, "dipole_e_Å": 2.05}, "binding": {"doubts": ["Some of these results are doubtful; see the notes after them."], "value": {"quantity": "adsorption energy of the whole precursor, which is negative where it binds", "eV": {"r²SCAN+rVV10": -0.54, "optB88-vdW": -0.65, "rev-vdW-DF2": -0.43}, "agreement": "The slab's 3 methods with dispersion agree on the sign, and span 0.22 eV, or 41% of r²SCAN+rVV10's value."}, "held_by": "no bond or hydrogen bond, going by distances", "shortest_distances_Å": {"its C to an inhibitor's H": 2.65}, "height_of_its_Ru_above_the_undisturbed_layer's_highest_heavy_atom_Å": 1.6, "bader_charge_of_the_bound_molecule_e": -0.01, "notes_on_the_results": {"doubts": ["The whole precursor also has a lower state between the inhibitors. In r²SCAN+rVV10 it lies at -1.69 eV from the gas, and a held structure on that way in at +0.26. The rates don't wait in it, and so may be too high where it's cool."]}}, "reactions": [{"sort": "scission of its Ru–CO bond", "equation": "Ru(tmm)(CO)₃ → Ru(tmm)(CO)₂* + CO*"}, {"sort": "scission of one of its C–H bonds", "equation": "Ru(tmm)(CO)₃ → C₇H₅O₃Ru* + H*, by C–H scission, where the product has changes beyond this equation (1 more C–H bond parted)", "outcome": "DFT converged a saddle, which in the learned potential leads from the whole precursor to the products.", "doubts": ["Some of these results are doubtful; see the notes after them."], "values": [{"quantity": "energy of the saddle, from the layer and the gas apart", "eV": {"r²SCAN+rVV10": 0.73, "optB88-vdW": 1.13, "rev-vdW-DF2": 1.26}, "agreement": "The slab's 3 methods with dispersion agree on the sign, and span 0.53 eV, or 73% of r²SCAN+rVV10's value."}, {"quantity": "barrier, from the bound precursor to the saddle", "eV": {"r²SCAN+rVV10": 1.27, "optB88-vdW": 1.78, "rev-vdW-DF2": 1.7}, "agreement": "The slab's 3 methods with dispersion span 0.51 eV, or 40% of r²SCAN+rVV10's value."}, {"quantity": "that top less the same reaction's on the clean face, each from its own reactants apart, in its own cell and at its own best site, which needn't be the same one", "eV": {"r²SCAN+rVV10": 3.76, "optB88-vdW": 3.34, "rev-vdW-DF2": 3.59}, "agreement": "The slab's 3 methods with dispersion agree on the sign, and span 0.42 eV, or 11% of r²SCAN+rVV10's value."}, {"quantity": "reaction energy with all the products on the surface, from the layer and the gas apart", "eV": {"r²SCAN+rVV10": -1.13, "optB88-vdW": -0.58, "rev-vdW-DF2": -0.51}, "agreement": "The slab's 3 methods with dispersion agree on the sign, and span 0.62 eV, or 55% of r²SCAN+rVV10's value."}], "states": [{"state": "the reaction's top", "energy_eV": 0.73, "lengths_Å": {"C168–H173": 1.48, "H173–Pt91": 1.61, "C168–Pt95": 2.07}, "height_of_its_Ru_above_the_undisturbed_layer's_highest_heavy_atom_Å": -2.6, "bonded_neighbours_Å": {"Pt91": "H173 1.61, C168 2.17, 9 Pt at 2.71 to 3.05", "Pt95": "C168 2.07, Ru164 2.80, 9 Pt at 2.80 to 2.97", "C168": "H174 1.16, C166 1.50, Pt95 2.07, Pt91 2.17", "H173": "Pt91 1.61"}, "bader_charges_e": {"Pt91": 0.05, "Pt95": -0.01, "C168": -0.21, "H173": 0.05}, "work_function_eV": 4.17, "dipole_e_Å": 1.52}, {"state": "the products on the surface", "energy_eV": -1.13, "lengths_Å": {"C168–H173": 2.97, "H173–Pt91": 1.91, "C168–Pt95": 1.98}, "height_of_its_Ru_above_the_undisturbed_layer's_highest_heavy_atom_Å": -2.5, "bonded_neighbours_Å": {"Pt91": "H173 1.91, C168 2.00, 9 Pt at 2.80 to 2.91", "Pt95": "C168 1.98, 9 Pt at 2.71 to 2.91, Ru164 2.86", "C168": "C166 1.46, Pt95 1.98, Pt91 2.00, Pt78 2.03", "H173": "Pt86 1.81, Pt76 1.82, Pt91 1.91"}, "bader_charges_e": {"Pt91": 0.11, "Pt95": 0.01, "C168": -0.23, "H173": -0.08}, "work_function_eV": 4.15, "dipole_e_Å": 1.54}], "notes_on_the_results": {"doubts": ["The search moved inhibitors by up to 1.8 Å across the face, and the energies include that. No barrier to those moves was calculated, so the layer may block more than this shows.", "Bonds that the equation doesn't show have changed in the products on the surface (C168–H174 parted), and its energy includes that."]}}], "not_searched": ["No attack on the inhibitor was searched, since none of the usual sorts suits it and this precursor."], "rates": {"celsius": [150, 250, 350], "gas_pressure_Pa": 10, "log10_collisions_with_a_site_per_second": [4.2, 4.2, 4.1], "the_whole_molecule": {"vibrations": "estimated", "entropy_of_adsorption_J_per_mol_K_at_250_C_and_1_bar": -184, "desorption": {"log10_rate_constant_per_second": {"r²SCAN+rVV10": [12.4, "at once", "at once"], "rev-vdW-DF2": ["at once", "at once", "at once"], "optB88-vdW": [11.1, 12.4, "at once"]}}, "log10_share_of_sites_taken_if_it_did_not_react": {"r²SCAN+rVV10": [-8.2, -9.2, -9.9], "rev-vdW-DF2": [-9.5, -10.3, -10.8], "optB88-vdW": [-6.9, -8.2, -9.1], "spread": [2.6, 2.1, 1.7]}}, "reactions": [{"equation": "Ru(tmm)(CO)₃ → Ru(tmm)(CO)₂* + CO*"}, {"equation": "Ru(tmm)(CO)₃ → C₇H₅O₃Ru* + H*, by C–H scission, where the product has changes beyond this equation (1 more C–H bond parted)", "vibrations": "estimated", "over_its_transition_state_from_the_bound_molecule": {"log10_prefactor_per_second_at_250_C": 11.0, "log10_rate_constant_per_second": {"r²SCAN+rVV10": [-2.2, 0.3, 2.0], "rev-vdW-DF2": [-7.3, -3.8, -1.4], "optB88-vdW": [-8.3, -4.6, -2.1], "spread": [6.1, 4.9, 4.1]}}, "log10_rate_per_site_per_second_if_it_were_the_only_reaction": {"r²SCAN+rVV10": [-10.4, -8.9, -7.9], "rev-vdW-DF2": [-16.8, -14.1, -12.2], "optB88-vdW": [-15.2, -12.8, -11.2], "spread": [6.4, 5.2, 4.3]}}]}}, "on_the_layer_with_one_molecule_missing": {"the_layer_alone": {"room_above_the_roomiest_site_Å": 4.9, "work_function_eV": 4.03, "dipole_e_Å": 1.64}, "binding": {"value": {"quantity": "adsorption energy of the whole precursor, which is negative where it binds", "eV": {"r²SCAN+rVV10": -4.08, "optB88-vdW": -3.52, "rev-vdW-DF2": -3.42}, "agreement": "The slab's 3 methods with dispersion agree on the sign, and span 0.66 eV, or 16% of r²SCAN+rVV10's value."}, "held_by": "bonding of its C to the face's Pt and bonding of its Ru to the face's Pt", "shortest_distances_Å": {"its Ru to the face's Pt": 2.57, "its C to the face's Pt": 2.01}, "height_of_its_Ru_above_the_undisturbed_layer's_highest_heavy_atom_Å": -2.9, "bader_charge_of_the_bound_molecule_e": -0.16}, "reactions": [{"sort": "scission of its Ru–CO bond", "equation": "Ru(tmm)(CO)₃ → Ru(tmm)(CO)₂* + CO*", "outcome": "DFT converged a saddle, which in the learned potential leads from the whole precursor to the products. On the way in between the inhibitors, the potential found no hump that lay above both its own top of the reaction and a level 1.1 eV under the gas.", "values": [{"quantity": "energy of the saddle, from the layer and the gas apart", "eV": {"r²SCAN+rVV10": -3.82, "optB88-vdW": -3.22, "rev-vdW-DF2": -3.13}, "agreement": "The slab's 3 methods with dispersion agree on the sign, and span 0.69 eV, or 18% of r²SCAN+rVV10's value."}, {"quantity": "barrier, from the bound precursor to the saddle", "eV": {"r²SCAN+rVV10": 0.26, "optB88-vdW": 0.3, "rev-vdW-DF2": 0.3}, "agreement": "The slab's 3 methods with dispersion span 0.04 eV, or 15% of r²SCAN+rVV10's value."}, {"quantity": "that top less the same reaction's on the clean face, each from its own reactants apart, in its own cell and at its own best site, which needn't be the same one", "eV": {"r²SCAN+rVV10": -0.12, "optB88-vdW": -0.19, "rev-vdW-DF2": -0.13}, "agreement": "The slab's 3 methods with dispersion agree on the sign, and span 0.07 eV, or 58% of r²SCAN+rVV10's value."}, {"quantity": "reaction energy with all the products on the surface, from the layer and the gas apart", "eV": {"r²SCAN+rVV10": -4.12, "optB88-vdW": -3.51, "rev-vdW-DF2": -3.43}, "agreement": "The slab's 3 methods with dispersion agree on the sign, and span 0.69 eV, or 17% of r²SCAN+rVV10's value."}], "states": [{"state": "the reaction's top", "energy_eV": -3.82, "lengths_Å": {"Ru143–C156": 2.73, "Ru143–Pt85": 2.59, "C156–Pt98": 1.86}, "height_of_its_Ru_above_the_undisturbed_layer's_highest_heavy_atom_Å": -2.9, "bonded_neighbours_Å": {"Pt85": "Ru143 2.59, 9 Pt at 2.68 to 2.98", "Pt98": "C156 1.86, 9 Pt at 2.81 to 2.97", "Ru143": "C154 1.84, C158 1.91, C144 2.26, Pt100 2.58, Pt85 2.59, Pt90 2.83", "C156": "O157 1.16, Pt98 1.86"}, "bader_charges_e": {"Pt85": -0.17, "Pt98": 0.11, "Ru143": 0.69, "C156": 1.03}, "work_function_eV": 4.22, "dipole_e_Å": 1.48}, {"state": "the products on the surface", "energy_eV": -4.12, "lengths_Å": {"Ru143–C156": 3.93, "Ru143–Pt85": 2.58, "C156–Pt98": 1.99}, "height_of_its_Ru_above_the_undisturbed_layer's_highest_heavy_atom_Å": -2.8, "bonded_neighbours_Å": {"Pt85": "Ru143 2.58, 9 Pt at 2.70 to 2.90", "Pt98": "C156 1.99, 9 Pt at 2.75 to 2.98", "Ru143": "C154 1.84, C158 1.89, C144 2.23, Pt85 2.58, Pt100 2.63, Pt90 2.82", "C156": "O157 1.18, Pt98 1.99, Pt95 2.00"}, "bader_charges_e": {"Pt85": -0.18, "Pt98": 0.03, "Ru143": 0.7, "C156": 0.94}, "work_function_eV": 4.28, "dipole_e_Å": 1.43}], "positions_Å": {"the reaction's top": "Pt84 6.92 4.01 12.94; Pt85 8.27 6.33 12.69; Pt89 9.71 3.99 12.97; Pt90 11.11 6.45 13.00; Pt98 6.94 8.79 13.06; Pt100 9.76 8.91 12.76; Ru143 9.20 7.47 14.83; C144 8.47 5.90 16.29; C145 8.35 4.79 15.43; C146 9.51 3.97 15.06; C147 7.03 4.30 15.00; H148 7.55 6.29 16.71; H149 9.32 5.89 16.96; H150 9.32 2.91 15.26; H151 10.44 4.29 15.51; H152 6.89 3.28 15.36; H153 6.21 4.94 15.33; C154 9.44 8.75 16.12; O155 9.62 9.61 16.88; C156 6.75 8.69 14.90; O157 6.27 8.80 15.95; C158 10.99 6.85 15.05; O159 11.87 6.68 15.83"}}], "not_searched": ["No further reaction was searched, since in the learned potential the precursor reacts freely with the face itself."], "note_on_the_rates": "The bound precursor hardly leaves at these temperatures, so its metal is taken up however slowly it then reacts.", "rates": {"celsius": [150, 250, 350], "gas_pressure_Pa": 10, "log10_collisions_with_a_site_per_second": [4.2, 4.2, 4.1], "the_whole_molecule": {"vibrations": "estimated", "entropy_of_adsorption_J_per_mol_K_at_250_C_and_1_bar": -204, "desorption": {"log10_prefactor_per_second_at_250_C": 18.6, "arrhenius_activation_energy_eV_at_250_C": {"r²SCAN+rVV10": 4.0, "rev-vdW-DF2": 3.34, "optB88-vdW": 3.44}, "log10_rate_constant_per_second": {"r²SCAN+rVV10": [-29.0, -19.9, -13.7], "rev-vdW-DF2": [-21.2, -13.6, -8.4], "optB88-vdW": [-22.4, -14.5, -9.2], "spread": [7.8, 6.3, 5.3]}}, "log10_share_of_sites_taken_if_it_did_not_react": {"r²SCAN+rVV10": [0.0, 0.0, 0.0], "rev-vdW-DF2": [0.0, 0.0, 0.0], "optB88-vdW": [0.0, 0.0, 0.0], "spread": [0.0, 0.0, 0.0]}}, "reactions": [{"equation": "Ru(tmm)(CO)₃ → Ru(tmm)(CO)₂* + CO*", "note": "By r²SCAN+rVV10 at 150 °C its product mostly falls back, so its rate rests on the assumed further step, and would be higher if that is quicker, as when its parts move apart on the metal or one of them desorbs.", "vibrations": "estimated", "over_its_transition_state_from_the_bound_molecule": {"log10_prefactor_per_second_at_250_C": 13.3, "arrhenius_activation_energy_eV_at_250_C": {"r²SCAN+rVV10": 0.24, "rev-vdW-DF2": 0.27, "optB88-vdW": 0.28}, "log10_rate_constant_per_second": {"r²SCAN+rVV10": [10.5, 11.0, 11.4], "rev-vdW-DF2": [10.0, 10.6, 11.1], "optB88-vdW": [10.0, 10.6, 11.0], "spread": [0.5, 0.4, 0.4]}}, "log10_reverse_rate_constant_per_second": {"r²SCAN+rVV10": [9.4, 10.1, 10.5], "rev-vdW-DF2": [9.5, 10.1, 10.5], "optB88-vdW": [9.6, 10.2, 10.6], "spread": [0.2, 0.1, 0.1]}, "log10_rate_of_first_reaching_its_product_per_site_per_second": {"r²SCAN+rVV10": [4.2, 4.2, 4.1], "rev-vdW-DF2": [4.2, 4.2, 4.1], "optB88-vdW": [4.2, 4.2, 4.1], "spread": [0.0, 0.0, 0.0]}, "log10_rate_per_site_per_second": {"r²SCAN+rVV10": [1.1, 0.9, 0.9], "rev-vdW-DF2": [0.6, 0.6, 0.5], "optB88-vdW": [0.4, 0.4, 0.4], "spread": [0.7, 0.5, 0.5]}}]}}, "run_times": ["annealing of the layer with the learned potential PET-MAD and D3(BJ), 2 runs (142 to 163 atoms): 350 to 596 s each on 16 vCPUs (Intel Xeon).", "search for the precursor's poses on the layer with the learned potential PET-MAD and D3(BJ), 2 runs (159 to 180 atoms): 906 to 951 s each on 16 vCPUs (AMD EPYC).", "search for the precursor's reaction in the layer with the learned potential PET-MAD and D3(BJ), 3 runs (159 to 180 atoms): 2,435 to 4,686 s each on 16 vCPUs (AMD EPYC).", "r²SCAN+rVV10 relaxation of a molecule in the DFT code, with the learned potential PET-MAD choosing the steps (17 atoms): 77 s on 8 vCPUs (AMD EPYC).", "r²SCAN+rVV10 single point of a molecule in the DFT code, with a search for lower electronic states (17 atoms): 88 s on 8 vCPUs (AMD EPYC).", "r²SCAN+rVV10 relaxation, with the learned potential PET-MAD choosing the steps, 12 runs (142 to 180 atoms): 139 to 4,928 s each on 16 vCPUs (AMD EPYC, Intel Xeon).", "anneals by molecular dynamics, and relaxations with a learned potential, and not DFT, 8 runs (159 to 180 atoms): 118 to 201 s each on one shared H100.", "a run of the DFT code that needed more memory, 23 runs (159 to 180 atoms): 280 to 3,892 s each on 16 vCPUs (AMD EPYC, Intel Xeon).", "r²SCAN+rVV10 single point, with a search for lower electronic states, 8 runs (180 atoms): 1,302 to 5,087 s each on 32 vCPUs (AMD EPYC, Intel Xeon).", "r²SCAN+rVV10 single point, with a search for lower electronic states, 5 runs (142 to 163 atoms): 1,873 to 4,414 s each on 16 vCPUs (AMD EPYC, Intel Xeon).", "r²SCAN+rVV10 held relaxation, with the learned potential PET-MAD choosing the steps (180 atoms): 280 s on 16 vCPUs (AMD EPYC).", "r²SCAN+rVV10 search for a saddle in the DFT code, with the learned potential PET-MAD choosing the steps, 3 runs (159 to 180 atoms): 544 to 3,096 s each on 16 vCPUs (AMD EPYC, Intel Xeon).", "rev-vdW-DF2 single point, with a search for lower electronic states, 4 runs (142 to 163 atoms): 1,022 to 3,756 s each on 16 vCPUs (AMD EPYC, Intel Xeon).", "optB88-vdW single point, with a search for lower electronic states, 5 runs (142 to 163 atoms): 1,007 to 4,018 s each on 16 vCPUs (AMD EPYC, Intel Xeon).", "rev-vdW-DF2 single point of a molecule in the DFT code, with a search for lower electronic states (17 atoms): 53 s on 8 vCPUs (Intel Xeon).", "optB88-vdW single point of a molecule in the DFT code, with a search for lower electronic states (17 atoms): 62 s on 8 vCPUs (Intel Xeon).", "rev-vdW-DF2 single point, with a search for lower electronic states, 8 runs (159 to 180 atoms): 657 to 2,110 s each on 32 vCPUs (AMD EPYC, Intel Xeon).", "optB88-vdW single point, with a search for lower electronic states, 7 runs (180 atoms): 615 to 2,068 s each on 32 vCPUs (AMD EPYC, Intel Xeon)."]}